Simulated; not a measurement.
{"formula": "Ba3AlSb3", "space_group": "Cmce", "property": "Seebeck coefficient against doping and temperature", "of": {"carriers": "electrons"}, "method": {"name": "Boltzmann equation at a constant relaxation time, on HSE06's bands with spin–orbit coupling, as our own script fitted them to its levels and r²SCAN's", "program": "The DFT code and BoltzTraP2 26.3.1", "known_error": "In our tests on 16 doped crystals with gaps under 1 eV in r²SCAN, it missed 66 measured coefficients by 20 μV/K in the median, and nine in ten by under 70. Our checks add no k-points between the lines that a note describes, so a value can occasionally be off by several times what they show, above all where many bands cross near an edge, as in a supercell."}, "notes": ["Each mass is that of one parabolic band with as many electrons and the same conductivity or Seebeck coefficient. Those are of the electrons alone, and count the undoped crystal's own among them.", "The values without an axis are for grains of all orientations side by side.", "While one sign of carrier conducts, the coefficient depends on how the relaxation time changes with energy, and not on its length. The second set of values has scattering in proportion to the density of states, which in doped crystals missed measurements by more, nearly always falling short, and sometimes had the wrong sign.", "Doping only moves the Fermi level in the static crystal's bands, which is crude at 10²¹ per cm³. Phonon drag and polarons are left out, and whether the crystal can be so doped or so heated isn't calculated.", "The remaining notes are on the crystal's structure and ground state.", "Without spin–orbit coupling, a narrow gap in r²SCAN+rVV10 of a compound of Sb, Te, Hg or Tl can be too wide as well as too narrow.", "With spin–orbit coupling a gap in r²SCAN+rVV10 is usually too narrow, so it needn't be nearer the real one than the gap without."], "caution": "Some of these results are doubtful; see the notes after them.", "structure": {"cell": {"a": 21.16, "b": 7.212, "c": 14.128}, "sites": [["Ba", "8f", 0, 0.1845, 0.1483], ["Ba", "16g", 0.1744, 0.1941, 0.8707], ["Al", "8d", 0.415, 0, 0], ["Sb", "8f", 0, 0.2049, 0.3989], ["Sb", "16g", 0.1589, 0.1996, 0.6197]], "relaxed_in": "r²SCAN+rVV10", "starting_structure": "a calculated one from the Materials Project"}, "values": {"net_doping_per_cm3": [1e+18, 1e+19, 1e+20, 1e+21], "seebeck_coefficient_microvolt_per_K": {"300 K": [-416, -225, -79, -36], "600 K": [-519, -325, -156, -60], "900 K": [-367, -392, -215, -82]}, "seebeck_coefficient_with_scattering_by_density_of_states_microvolt_per_K": {"300 K": [-364, -176, -34, -20], "600 K": [-450, -255, -80, -21], "900 K": [-401, -308, -126, -25]}, "seebeck_coefficient_by_axis_microvolt_per_K": {"a": {"300 K": [-413, -221, -67, -43], "600 K": [-503, -308, -133, -59], "900 K": [-387, -371, -193, -78]}, "b": {"300 K": [-423, -232, -86, -40], "600 K": [-529, -334, -163, -71], "900 K": [-324, -401, -224, -95]}, "c": {"300 K": [-414, -223, -82, -31], "600 K": [-523, -329, -163, -53], "900 K": [-386, -397, -220, -75]}}, "conductivity_over_relaxation_time_1e18_per_ohm_m_s": {"300 K": [0.049, 0.48, 4.2, 27], "600 K": [0.043, 0.42, 3.8, 26], "900 K": [0.056, 0.36, 3.4, 24]}, "conductivity_over_relaxation_time_by_axis_1e18_per_ohm_m_s": {"a": {"300 K": [0.043, 0.42, 3.4, 16], "600 K": [0.035, 0.34, 2.8, 15], "900 K": [0.04, 0.27, 2.3, 14]}, "b": {"300 K": [0.04, 0.39, 3.7, 25], "600 K": [0.037, 0.37, 3.4, 25], "900 K": [0.053, 0.33, 3.1, 24]}, "c": {"300 K": [0.065, 0.63, 5.4, 40], "600 K": [0.056, 0.56, 5.1, 37], "900 K": [0.075, 0.49, 4.6, 34]}}, "undoped_seebeck_coefficient_microvolt_per_K": {"600 K": -23, "900 K": -43}, "undoped_seebeck_coefficient_with_scattering_by_density_of_states_microvolt_per_K": {"600 K": -311, "900 K": -253}, "undoped_seebeck_coefficient_by_axis_microvolt_per_K": {"a": {"600 K": -180, "900 K": -109}, "b": {"600 K": 64, "900 K": 47}, "c": {"600 K": -5, "900 K": -79}}, "undoped_conductivity_over_relaxation_time_1e18_per_ohm_m_s": {"600 K": 0.0016, "900 K": 0.04}, "undoped_conductivity_over_relaxation_time_by_axis_1e18_per_ohm_m_s": {"a": {"600 K": 0.0011, "900 K": 0.027}, "b": {"600 K": 0.0015, "900 K": 0.041}, "c": {"600 K": 0.0021, "900 K": 0.053}}, "undoped_carriers_of_each_sign_per_cm3": {"600 K": 2e+16, "900 K": 6.2e+17}, "fermi_level_above_the_conduction_band_bottom_eV": {"300 K": [-0.06, 0.01, 0.12, 0.38], "600 K": [-0.18, -0.06, 0.1, 0.37], "900 K": [-0.31, -0.15, 0.05, 0.35]}, "conductivity_mass_in_electron_masses": {"300 K": [0.57, 0.58, 0.67, 1.0], "600 K": [0.66, 0.67, 0.75, 1.1], "900 K": [0.77, 0.78, 0.84, 1.2]}, "seebeck_mass_in_electron_masses": {"300 K": [0.55, 0.55, 0.59, 1.2], "600 K": [0.61, 0.62, 0.69, 1.0], "900 K": [0.72, 0.73, 0.79, 0.96]}, "highest_power_factor_over_relaxation_time_1e10_W_per_m_K2_s": {"300 K": 4.2, "600 K": 12, "900 K": 20}, "doping_at_that_power_factor_per_cm3": {"300 K": 7e+20, "600 K": 5e+20, "900 K": 4e+20}, "seebeck_coefficient_at_that_power_factor_microvolt_per_K": {"300 K": -46, "600 K": -87, "900 K": -126}, "with_a_coefficient_of_at_least_100_microvolt_per_K": {"highest_power_factor_over_relaxation_time_1e10_W_per_m_K2_s": {"300 K": 2.9, "600 K": 11}, "doping_at_that_power_factor_per_cm3": {"300 K": 4e+19, "600 K": 4e+20}, "seebeck_coefficient_at_that_power_factor_microvolt_per_K": {"300 K": -132, "600 K": -100}}, "gap_of_these_bands_eV": 0.8}, "ground_state": {"method": "r²SCAN+rVV10", "program": "dft", "energy_above_hull_meV_per_atom": 0, "magnetic_order": "none"}, "notes_on_the_results": {"notes": ["The bands are r²SCAN's, corrected by a fit to HSE06's own levels at 34 k-points. Near the edges the fit misses a point that is left out of it by about 3 meV, on average.", "The bands have a gap of 0.80 eV, against a gap of 0.62 eV in r²SCAN with spin–orbit coupling.", "The sums count the calculated bands' states within 1.2 eV of the band edges, with BoltzTraP2's limit on the Fermi function's argument (fd._FD_XMAX) set to 60. For the second set, our script finds the mean squared velocity at each energy in bins of 0.005 meV, on up to eight randomly shifted k-meshes.", "BoltzTraP2 interpolated the bands from 203 k-points that symmetry leaves distinct, and misses further points near the edges by about 1 meV. The crystal's lattice planes lie up to 14.1 Å apart, so each k-point near a band edge was put on a line of 12 across the zone, at right angles to those planes. As a check, the sums were repeated with lines of half as many, and with a Fourier series that is smoother from one line to the next, each time with other random shifts. That changes the given tables of Seebeck coefficients and conductivities by 5% or less, with a coefficient's size taken as at least 86 μV/K and at most 500.", "The undoped crystal's own electrons and holes change the coefficient by 10 μV/K or more up to 10¹⁸ per cm³ at 900 K, and the second set's often at heavier doping and lower temperature too. Those values hang on the gap, and on giving electrons and holes the same relaxation time.", "The undoped values hang on the gap, and the coefficient above all on the assumption that electrons and holes have the same relaxation time. At 600 K they hold only for a perfect crystal, since a real one's defects can outnumber so few carriers. At 300 K so few carriers cross the gap that they aren't given.", "The highest power factor is sought among the dopings of 10¹⁷ to 10²¹ per cm³ that give the coefficient the carriers' own sign, and leave the Fermi level within 0.5 eV of the gap. At 300 and 600 K its coefficient is under 100 μV/K in size, so the carriers' own conduction of heat would leave a poor thermoelectric.", "The remaining notes are on the crystal's structure and ground state.", "Learned potentials relaxed some other structures of this formula and put them higher, and DFT didn't calculate them, so one may still be lower.", "The ground state's band edges weren't searched for again with spin–orbit coupling, so its gap with that may be too wide."]}, "run_times": {"this_property": ["r²SCAN single point (28 atoms, 12 k-points): 27 s on 4 vCPUs (AMD EPYC).", "r²SCAN single point (28 atoms, 45 k-points): 19 s on 16 vCPUs (AMD EPYC).", "r²SCAN single point with band energies, 2 runs (28 atoms, 24 k-points): 15 s (bands at 4 k-points) and 40 s (bands at 49 k-points) on 16 vCPUs (AMD EPYC).", "r²SCAN+SOC single point with band energies, 6 runs (28 atoms, 16 k-points): from 39 s (bands at 17 k-points) to 3.7 min (bands at 27 k-points) on 16 vCPUs, summing to 9.6 min.", "Gaussian-process model of a hybrid's correction to the bands, 3 runs: 1 to 2 s each on 4 vCPUs (AMD EPYC), summing to 4 s.", "HSE06+SOC single point with band energies, 5 runs (28 atoms, 6 k-points, bands at 6 k-points, light settings): 4.7 to 9.9 min each on 32 vCPUs (Intel Xeon), summing to 37 min.", "r²SCAN+SOC single point with band energies, 3 runs (28 atoms, 16 k-points, bands at 44 k-points): 3.4 to 5.9 min each on 16 vCPUs (Intel Xeon), summing to 13 min.", "BoltzTraP2, band interpolation and Boltzmann transport, 3 runs (28 atoms, 23 bands): from 6 s to 7 s (both of those: 203 irreducible k-points) on 4 vCPUs (AMD EPYC), summing to 19 s.", "Together these used 26 vCPU-hours."]}}